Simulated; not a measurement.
{"formula": "PtAuSn6", "space_group": "C2/m", "property": "orbital make-up of the electronic states", "method": {"name": "r²SCAN, with Löwdin's projections of the states", "program": "our DFT code", "known_error": "In our tests on 61 crystals, our DFT code and VASP agreed within 0.05 eV on a centre and 1 point on a share nine times in ten, but another choice of orbitals often changes a share by 10 to 60% of itself, and typically moves a centre by 0.1 eV, or by 0.3 for an early metal's d and 0.7 for a metal's p."}, "notes": ["Our DFT code projects the states on free atoms' orbitals, made orthogonal by Löwdin's method, and our own script averages over energy, so counts and shares are approximate.", "A shell's centre is the mean energy of the middle 80% of its filled states, over all its element's atoms, and its marks are the means around their 10% and 90% points. Its count includes its share of the bonds, so a formally empty shell has one too.", "Energies are from the Fermi level, and states are counted down to −12 eV, or −17 for Sn 5s and Sn 5p. A shell may have gaps between its marks, so its centre is a mean and needn't be a level. Weight in a distant band can pull a mark far out, and the centre too.", "Densities of states are of both spins, and are converged to about 5%, except beside narrow peaks and in dips. Those at the Fermi level are averaged over about 0.1 eV, so beside a steep edge they take in its tail.", "The rest of the states lies in shells that aren't named, such as most elements' outer s, or in no orbital, as between the atoms. Most metals' empty p shells aren't projected on, so their neighbours' counts and shares take in part of that weight.", "These states are calculated without spin–orbit coupling, which would split Au 5d, Pt 5d and Sn 5p.", "The remaining notes are on the crystal's structure and ground state.", "r²SCAN puts grey tin, the reference for Sn, about 0.1 eV per atom too far below white tin, the metal (against the real difference in Mehl et al., arXiv:2010.07168). So a metal's formation energy can be about 0.1 eV too high for each Sn atom, as our fit to measured intermetallics also finds, with a wide scatter. That changes its energy above the hull only where elemental Sn is a competing phase."], "values": {"filled_shells": {"Pt 5d": {"electrons_per_atom": 9.0, "centre_eV": -3.68, "lower_mark_eV": -5.4, "upper_mark_eV": -2.2}, "Au 5d": {"electrons_per_atom": 9.5, "centre_eV": -5.28, "lower_mark_eV": -6.6, "upper_mark_eV": -4.2}, "Sn 5s": {"electrons_per_atom": 1.6, "centre_eV": -6.96, "lower_mark_eV": -9.6, "upper_mark_eV": -2.3}, "Sn 5p": {"electrons_per_atom": 2.5, "centre_eV": -2.81, "lower_mark_eV": -7.3, "upper_mark_eV": -0.4}}, "states_at_the_fermi_level_per_eV_per_atom": 0.5, "mean_states_per_eV_per_atom_in_ranges_from_the_fermi_level": {"−1.5 to 0 eV": 0.58, "−0.3 to 0 eV": 0.5, "0 to 0.3 eV": 0.5, "0 to 1.5 eV": 0.31}, "shares_at_the_fermi_level_percent": {"Sn 5p": 82, "Sn 5s": 8, "Pt 5d": 3, "Au 5d": 1, "the rest": 6}, "states_at_the_fermi_level_per_eV_per_atom_of_its_element": {"Pt 5d": 0.12, "Au 5d": 0.048, "Sn 5s": 0.05, "Sn 5p": 0.55}}, "structure": {"cell": {"a": 13.33, "b": 9.527, "c": 9.543, "beta": 134.22}, "sites": [["Pt", "4e", 0.25, 0.25, 0], ["Au", "4f", 0.25, 0.25, 0.5], ["Sn", "4i", 0.1427, 0, 0.4937], ["Sn", "4i", 0.1698, 0, 0.8264], ["Sn", "8j", 0.007, 0.3456, 0.6639], ["Sn", "8j", 0.1539, 0.157, 0.1512]], "relaxed_in": "r²SCAN", "starting_structure": "a calculated one from the Alexandria database"}, "ground_state": {"method": "r²SCAN", "program": "our DFT code", "energy_above_hull_meV_per_atom": 60, "magnetic_order": "none"}, "notes_on_the_results": {"notes": ["Within 1.5 eV of the Fermi level the density of states, per eV and atom and averaged over about 0.1 eV, is highest (0.66) at −0.70 eV. It stays above half of that from −2.58 to +0.72 eV, which reaches beyond those 1.5 eV. Within 1.5 eV of the Fermi level it is lowest (0.027) at +1.00 eV."]}, "run_times": {"this_property": ["Our DFT code, r²SCAN single point with density of states (16 atoms, 6×6×6 k-mesh, 10×10×10 k-mesh for the density of states): 91 s on 16 vCPUs (AMD EPYC)."]}}